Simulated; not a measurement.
{"formula": "AgCdInS3", "space_group": "Cm", "property": "point defect", "of": {"defect": "Li on Cd's site"}, "method": {"name": "HSE06 supercell at one k-point, with the atoms held where r²SCAN+rVV10 left them after a search in PBEsol, and corrected for its size", "program": "VASP 6.6.1, with our DFT code for the band gap and the permittivities, and pydefect 0.10.1 for the correction"}, "notes": ["Charges from +1 to −1 were calculated, in a supercell of 48 atoms whose images lie 10.0 Å apart. There, at one mean-value k-point, away from Γ, VASP relaxed seven defect structures with PBEsol, and then, with r²SCAN+rVV10, the best at each charge that the defect held. A relaxation stops, often at its first step in the second functional, once it is predicted to gain under 4 meV more in the first or 8 meV in the second, and that gain is counted. One that runs out of steps may have up to 50 meV left. The size correction (after Kumagai and Oba) uses a static permittivity of 9.2 to 10.3 by axis.", "Only the nearest neighbours are listed, so longer bonds may be left out.", "The remaining notes are on the crystal's structure and ground state.", "r²SCAN+rVV10 puts Cu's and Ag's filled d levels too high, so such a compound's gap is typically 0.6 to 1.1 eV too narrow, and can close."], "caution": "Some of these results are doubtful; see the notes after them.", "values": {"host_band_gap_eV": 1.25, "stable_charges": [0, -1], "transition_levels": [{"charges": "0/-1", "above_valence_band_eV": null, "below_conduction_band_eV": null}]}, "structure": {"cell": {"a": 13.647, "b": 4.076, "c": 5.87, "beta": 115.59}, "sites": [["Ag", "2a", 0, 0, 0], ["Cd", "2a", 0.3358, 0, 0.3373], ["In", "2a", 0.6627, 0, 0.6511], ["S", "2a", 0.167, 0, 0.9073], ["S", "2a", 0.5004, 0, 0.2547], ["S", "2a", 0.829, 0, 0.5848]], "relaxed_in": "r²SCAN+rVV10", "starting_structure": "a calculated one, made by putting other elements into a structure from the Materials Project or the Crystallography Open Database and relaxing it with the learned potential PET-OMat"}, "ground_state": {"method": "r²SCAN+rVV10", "program": "our DFT code", "energy_above_hull_meV_per_atom": 20, "magnetic_order": "none"}, "notes_on_the_results": {"notes": ["VASP then ran HSE06 on two of the defect's structures and on the perfect cell, with the atoms held. Those are the states that were stable in r²SCAN or might become so, and the hybrid hasn't tested any other charge. The valence-band top is the perfect cell's highest level, moved by r²SCAN's step from its k-point to the true top, and the gap of 1.3 eV is HSE06's by our DFT code.", "A carrier that is widely spread in r²SCAN isn't shown to be localised in the hybrid. In so small a cell its exchange with itself and the size correction then make its level too deep, so that isn't settled. In our tests such acceptors came out 0.15 to 0.35 eV deeper than measured.", "As the Fermi level rises through the gap, the defect's charge goes from 0 to −1. (0/−1) isn't settled, and came out 0.04 eV above the valence-band top and 1.22 eV below the conduction-band bottom. No positive state was found to be stable in the gap.", "Counting from the valence-band top, the study from r²SCAN+rVV10's energies, in the same gap, has (0/−1) not settled.", "At a charge of −1, it has 4 S at 2.40 to 2.49 Å, where Cd had 4 S at 2.49 to 2.58 Å. At a charge of 0, with one unpaired electron and 66% of the atoms' spin on three S and two Ag, it has 4 S at 2.41 to 2.49 Å, where Cd had 4 S at 2.49 to 2.58 Å.", "At a charge of 0 the structure wasn't relaxed in the hybrid, and may spread the hole too far in so polar a crystal, so its level may be deeper."], "on_the_method": {"known_error": "Only two deep acceptors' levels were checked, which were 0.06 and 0.13 eV deeper than measured."}}, "run_times": {"this_property": ["Our DFT code, r²SCAN single point, 2 runs (6 atoms): 6 s (64 k-points) and 18 s (243 k-points) on 4 vCPUs (Intel Xeon).", "Our DFT code, r²SCAN single point with band energies, 2 runs (6 atoms, 144 k-points): 10 s (bands at 10 k-points) and 29 s (bands at 283 k-points) on 4 vCPUs (Intel Xeon).", "Our DFT code, HSE06 single point with band energies (6 atoms, 135 k-points, bands at 1 k-point): 2.4 min on 16 vCPUs (Intel Xeon).", "Our DFT code, r²SCAN single point with band energies (6 atoms, 135 k-points, bands at 4 k-points): 5 s on 4 vCPUs (Intel Xeon 6975P-C).", "Our DFT code, r²SCAN DFPT Γ-point phonons, permittivity and Born charges with their ground state (6 atoms, 243 k-points, further k-points of its own for the field's response): 7 s on one H100 GPU.", "pydefect, finite-size charge corrections, 15 runs: 2 to 3 s each on 4 vCPUs, summing to 38 s.", "Its runs, timed or not, include those on the perfect crystal, and the semilocal search for the defect's structures."]}}